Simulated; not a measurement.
{"formula": "La3PdAl3Ge2", "space_group": "P-62m", "property": "relaxed structure and formation energy", "method": {"name": "r²SCAN", "program": "dft", "known_error": "On alloys and other crystals with few anions or none in our tests, it missed measured formation enthalpies by 0.05 eV per atom and volumes by 1.5% on average. Its competing phases and elements may have used any of our builds. Put on one zero, their energies agreed within 0.13 meV per atom in nine of ten, but about one magnetic run in fifty ended in another state."}, "notes": ["A learned potential took the relaxation's first steps, and DFT finished it. No distortion of lower symmetry was looked for, except any that an order of spins or orbitals brings, so the crystal may be unstable against one.", "The hull is built from a list of measured and predicted phases of these elements, in the same method. Most of those were relaxed by a learned potential and then loosely by DFT, which in a few left the potential's cell as it was.", "In our tests the cohesive energies of 22 transition metals missed by 0.4 eV per atom on average, and a compound carries its elements' errors in proportion.", "The states at the Fermi level are averaged over about 0.1 eV.", "The formation energy is relative to double hcp La, fcc Pd (ferromagnetic in r²SCAN, unlike the real metal; the moments lower that metal by about 10 meV per Pd atom), fcc Al and diamond Ge.", "Our list of phases has no other structure of this formula, so none was compared."], "values": {"formation_energy_eV_per_atom": -0.803, "energy_above_hull_meV_per_atom": 51, "cohesive_energy_eV_per_atom": 4.63, "band_gap_eV": 0.0, "states_at_fermi_level_per_eV_per_atom": 0.46, "unenhanced_sommerfeld_coefficient_mJ_per_K2_per_mol_of_atoms": 1.08, "density_g_per_cm3": 6.05, "volume_Å3_per_atom": 22.85, "magnetic_order": "none", "dimensions_of_bonding": 3, "is_polar": false, "nearest_neighbours_Å": {"Pd–Al": 2.75, "Al–Ge": 2.94, "La–Pd": 3.02}, "neighbours": {"La": "1 Pd at 3.02 Å, 4 Ge at 3.13 Å, 6 Al (4 at 3.43 and 2 at 3.48 Å) and 4 La at 3.82 Å", "Pd": "6 Al at 2.75 Å and 3 La at 3.02 Å", "Al": "2 Pd at 2.75 Å, 2 Al at 2.80 Å, 2 Ge at 2.94 Å and 6 La (4 at 3.43 and 2 at 3.48 Å)", "Ge": "3 Al at 2.94 Å and 6 La at 3.13 Å"}, "lowest_mixture_of_other_formulas": [{"formula": "LaPdAl3", "space_group": "I4mm", "share_of_atoms": 0.333, "formation_energy_eV_per_atom": -0.747, "structure_is_from": "Alexandria"}, {"formula": "La4Ge3", "space_group": "I-43d", "share_of_atoms": 0.311, "formation_energy_eV_per_atom": -0.974, "structure_is_by_analogy": true}, {"formula": "LaPdAl2Ge", "space_group": "I4mm", "share_of_atoms": 0.222, "formation_energy_eV_per_atom": -0.876, "structure_is_by_analogy": true}, {"formula": "LaAlGe", "space_group": "I4_1md", "share_of_atoms": 0.133, "formation_energy_eV_per_atom": -0.803, "structure_is_from": "the Materials Project"}], "energy_above_that_mixture_meV_per_atom": 51}, "structure": {"cell": {"a": 7.316, "c": 4.437}, "sites": [["La", "3f", 0.4126, 0, 0], ["Pd", "1a", 0, 0, 0], ["Al", "3g", 0.7788, 0, 0.5], ["Ge", "2d", "1/3", "2/3", 0.5]], "relaxed_in": "r²SCAN", "before_relaxation": {"source": "a calculated one from the Alexandria database", "space_group": "P-62m", "cell": {"a": 7.321, "c": 4.442}, "sites": [["La", "3f", 0.4128, 0, 0], ["Pd", "1a", 0, 0, 0], ["Al", "3g", 0.7766, 0, 0.5], ["Ge", "2d", "1/3", "2/3", 0.5]]}}, "notes_on_the_results": {"notes": ["No lower state came from starting with parallel spins."]}, "run_times": {"relaxation_and_ground_state": ["The learned potential PET-MAD, first guess at the structure, which DFT may not use (9 atoms): 12 s on 4 vCPUs (AMD EPYC).", "r²SCAN single point, 5 runs (9 atoms): from 11 s (200 k-points, light settings) to 21 s (200 k-points, spin-polarised, light settings) on 4 vCPUs (AMD EPYC), summing to 85 s.", "r²SCAN relaxation (9 atoms, 225 k-points, 5 steps): 22 s on 4 vCPUs (AMD EPYC).", "r²SCAN single point with band energies (9 atoms, 243 k-points, bands at 116 k-points): 13 s on 16 vCPUs (AMD EPYC).", "Together these used 11 vCPU-minutes."]}}